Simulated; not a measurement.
{"formula": "Au5Ga", "space_group": "P2_1/m", "property": "optical response and colour of a metal", "method": {"name": "r²SCAN", "program": "dft", "known_error": "In our tests on 21 metals, its reflectance near 633 nm missed the measured one by 4 percentage points in the median, but by 19 to 28 in copper, TiN and AuAl₂, and in an earlier test by 38 in VN."}, "notes": ["The spectrum is that of independent particles, without local fields or spin–orbit coupling. The free electrons' damping isn't calculated, but taken as 0.1 eV. The transitions between bands are smeared by 0.1 eV, and their lifetimes, which would smooth peaks and dips, are left out.", "A reflectance is a flat surface's at normal incidence, and the colour is that of its mirror reflection in daylight. They and ε are means over polarisations. The film is free-standing and has that mean ε, and the sunlight is AM1.5G. The sphere is far smaller than the wavelength, and a value for a range is a mean over photon energy.", "r²SCAN puts the filled d bands of Au too high, so any transitions from them begin too low, in a true metal by some tenths of an eV.", "The lowest plasmon is taken as the first energy at which ε₁ rises through zero with an ε₂ under 2, or under 5 if that zero is sharp."], "structure": {"cell": {"a": 4.791, "b": 8.943, "c": 5.21, "beta": 109.68}, "sites": [["Au", "2e", 0.0767, 0.25, 0.3358], ["Au", "4f", 0.0305, 0.5923, 0.2237], ["Au", "4f", 0.4633, 0.5828, 0.7519], ["Ga", "2e", 0.5012, 0.25, 0.8066]], "relaxed_in": "r²SCAN", "starting_structure": "a calculated one from the Alexandria database"}, "values": {"unscreened_plasma_energy_of_free_electrons_eV": 6.24, "least_unscreened_plasma_energy_over_polarisations_eV": 5.77, "polarisation_of_plasmon_and_onset": "in the direction in which the crystal conducts best", "lowest_plasmon_eV": null, "interband_onset_eV": null, "reflectance_percent": {"450 nm": 57, "550 nm": 73, "633 nm": 77, "650 nm": 78}, "permittivity_at_633_nm": {"ε1": -17, "ε2": 12}, "interband_ε2": {"0.5 eV": 149, "0.75 eV": 81, "1 eV": 43, "1.25 eV": 26, "1.5 eV": 19, "2 eV": 11, "3 eV": 7.5, "5 eV": 5.4}, "plasmonic_quality_−ε1/ε2_at_633_nm": 1.4, "colour_CIELAB": {"L*": 88, "a*": -1, "b*": 13, "C*": 13}, "sunlight_absorbed_by_an_opaque_piece_percent": 23, "daylight_through_a_10_nm_film_percent": 34, "width_of_hyperbolic_range_eV": 0.0, "absorption_of_a_small_sphere_in_water_um2_per_um3": {"400 to 700 nm": 23, "700 to 1350 nm": 2.4}, "mean_interband_ε2_from_800_to_2500_nm": 55}, "ground_state": {"method": "r²SCAN", "program": "dft", "energy_above_hull_meV_per_atom": 43, "magnetic_order": "none"}, "notes_on_the_results": {"notes": ["The free electrons' plasma energy is 6.24 eV (6.9 perpendicular to the bc plane, 6.0 along c and 5.8 along b). The plasmon is given for light polarised in the direction in which the crystal conducts best. That polarisation's ε₁ first rises through zero at 9.85 eV, but with an ε₂ of 2.6 that is too damped to count as a plasmon. With such a loss a zero counts only if its width is under a fifth of its energy, and this one's width is more than that energy. That polarisation has no plasmon up to 22 eV.", "For light polarised in the direction in which the crystal conducts best, the ε₂ of the transitions between bands is already over 1 at 0.3 eV, the lowest energy that is looked at, so no onset is given.", "At 633 nm, depending on the polarisation, the reflectance runs from 75 to 78%, a contrast of 3 points.", "The absorption of a small sphere of it in water has no strong, clear peak between 0.5 and 5 eV, but rises to 73 μm² per μm³ by 5 eV. The sphere's plasmon needs ε₁ near −3.5 and a small ε₂.", "From 5.60 eV to 6.55 eV, ε₁ is negative for one polarisation and positive for another. But to count as hyperbolic it has to be larger in size than ε₂ in both, and no such range is 0.05 eV wide. Within that stretch it comes nearest at 5.96 eV, where ε is −0.18 + 5.2i at 20° from a and 0.23 + 4.8i along b."]}, "run_times": {"this_property": ["r²SCAN single point with independent-particle optics (12 atoms, 288 k-points, 174 bands, k·p interpolation between the k-points): 51 s on 16 vCPUs (AMD EPYC)."]}}